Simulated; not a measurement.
{"formula": "AlN", "space_group": "F-43m", "property": "relaxed structure and ground state", "method": {"name": "vdW-DF2", "program": "VASP 6.6.1", "in_general": "The crystal is relaxed with density functional theory in VASP, a plane-wave PAW code, using vdW-DF2, a nonlocal van der Waals functional, with spin. DFT starts from a learned potential's guess (PET-MAD or PET-OMat) where that lies near the starting structure, and from the starting structure too where the guess goes far. A few collinear magnetic orders are tried wherever a moment survives, and the relaxation keeps the starting symmetry unless such an order lowers it. All this is at 0 K, for perfectly ordered crystals, without zero-point energy, spin–orbit coupling or a Hubbard U. VASP gives the energies, forces and stresses, and our own optimiser moves the atoms and the cell, with the stress corrected for the finite cutoff."}, "values": {"volume_Å3_per_atom": 10.94, "density_g_per_cm3": 3.11, "formation_energy_eV_per_atom": -1.605, "band_gap_eV": 3.8, "least_direct_gap_eV": 4.11, "magnetic_order": "none"}, "structure": {"cell": {"a": 4.44}, "sites": [["Al", "4a", 0, 0, 0], ["N", "4c", 0.25, 0.25, 0.25]], "relaxed_in": "vdW-DF2", "starting_structure": "a calculated one from the Materials Cloud three-dimensional crystals database, as copied in the data set Massive Atomic Diversity", "before_relaxation": {"space_group": "F-43m", "cell": {"a": 4.378}, "sites": [["Al", "4a", 0, 0, 0], ["N", "4c", 0.25, 0.25, 0.25]]}}, "notes_on_the_results": {"notes": ["Relaxed AlN: space group F-43m, 2 atoms in the primitive cell, 10.94 Å³ per atom, 3.11 g/cm³", "Neighbours: Al has 4 N at 1.92 Å [AlN₄ tetrahedron]. N has 4 Al at 1.92 Å. The shortest Al–Al distance is 3.14 Å.", "Formation energy: −1.605 eV per atom, from fcc Al (space group Fm-3m) and N₂ molecules.", "Magnetism: no moments survive from a start with parallel spins.", "Band gap (vdW-DF2): 3.80 eV, indirect, from Γ to X. The least direct gap is 4.11 eV, at Γ."]}, "run_times": {"this_calculation": ["VASP, vdW-DF2 single point, 2 runs (2 atoms): 8 s (6×6×6 k-mesh, spin-polarised, light settings) and 8 s (10×10×10 k-mesh) on 16 vCPUs (Intel Xeon).", "The learned potential PET-OMat, finite-difference Hessian to precondition DFT's relaxation (2 atoms): 6 s on 4 vCPUs (AMD EPYC).", "VASP, vdW-DF2 relaxation (2 atoms, 6×6×6 k-mesh, 3 steps): 15 s on 16 vCPUs (AMD EPYC).", "VASP, vdW-DF2 single point with band energies (2 atoms, 432 k-points, bands at 120 k-points): 18 s on 16 vCPUs (Intel Xeon).", "Together these used 13 vCPU-minutes."]}}